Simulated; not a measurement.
{"formula": "CaMgTi2O6", "space_group": "C2/c", "property": "Bader charges", "method": {"name": "r²SCAN, with Bader's analysis of the density", "program": "our DFT code", "known_error": "In our tests on over 100 crystals, our DFT code's and VASP's mean charges of an element differed by 0.01 e in the median, and by about 0.3 e at most, in perchlorates, where our DFT code's match a calculation with all the electrons."}, "notes": ["Sites are numbered by element in the order of the structure's list, and are given only where an element's atoms differ by 0.05 e or more.", "A Bader charge is not an oxidation state: in a salt it's usually smaller, and in an alloy it also counts how the atoms share the space.", "Our own script averages the atoms' charges, and gives any maximum of the density on a bond between two like atoms of a non-metal or metalloid to those atoms.", "The remaining notes are on the crystal's structure and ground state.", "In a wide-gap oxide of Ti, V, Nb, Ta, Mo or W, the gap in r²SCAN is typically 0 to 15% below the measured edge of absorption, by our tests."], "structure": {"cell": {"a": 9.276, "b": 10.611, "c": 6.157, "beta": 114.93}, "sites": [["Ca", "4e", 0, 0.103, 0.25], ["Mg", "4e", 0, 0.8011, 0.25], ["Ti", "8f", 0.1515, 0.4192, 0.1875], ["O", "8f", 0.1039, 0.2624, 0.0785], ["O", "8f", 0.1171, 0.4524, 0.4616], ["O", "8f", 0.1324, 0.0757, 0.6753]], "relaxed_in": "r²SCAN", "starting_structure": "a calculated one from the Alexandria database"}, "values": {"mean_charges_e": {"Ca": 1.64, "Mg": 1.75, "Ti": 2.28, "O": -1.32}, "charges_of_unlike_sites_e": {"O1": -1.33, "O2": -1.27, "O3": -1.37}, "mean_basin_volumes_Å3": {"Ca": 12.5, "Mg": 5.5, "Ti": 7.8, "O": 17.3}}, "ground_state": {"method": "r²SCAN", "program": "our DFT code", "energy_above_hull_meV_per_atom": 91, "magnetic_order": "none"}, "run_times": {"this_property": ["Our DFT code, r²SCAN single point with Bader charges (20 atoms, 144 k-points): 11 s on 16 vCPUs (AMD EPYC)."]}}